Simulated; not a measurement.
{"formula": "K2CeBr4F2", "space_group": "C2/m", "property": "spin–orbit splittings at the band edges", "method": {"name": "r²SCAN with spin–orbit coupling", "program": "dft", "known_error": "In our tests on 11 semiconductors with no atom heavier than tellurium, r²SCAN's split-off energies were typically 5% under the measured ones (in Carrier and Wei, arXiv:cond-mat/0403409), while its gaps are usually too narrow, and its spin splittings have had only one test against measurement (Sakano et al., arXiv:1205.3005)."}, "notes": ["The bands, and so the gap, were made self-consistent with spin–orbit coupling, with no atom moved.", "The crystal has an inversion, which with time reversal keeps every level twofold, so no band's spins are split.", "Coordinates of k are in the reciprocal axes of the conventional cell.", "The remaining notes are on the crystal's structure and ground state.", "The gap of a halide in r²SCAN+rVV10 is typically 25 to 35% too narrow, by our tests."], "values": {"r²SCAN_gap_without_the_coupling_eV": 1.1, "r²SCAN_gap_with_the_coupling_eV": 1.04, "valence_top_at": "near k = (0.02, 0.03, −0.5)", "conduction_bottom_at": "near k = (0, 0.67, 0)", "valence_spin_splitting_meV": 0, "valence_spin_splitting_coefficient_α_eV_Å": 0, "conduction_spin_splitting_meV": 0, "conduction_spin_splitting_coefficient_α_eV_Å": 0}, "structure": {"cell": {"a": 11.665, "b": 7.83, "c": 5.645, "beta": 101.23}, "sites": [["K", "4i", 0.3268, 0, 0.6743], ["Ce", "2a", 0, 0, 0], ["Br", "8j", 0.1091, 0.2634, 0.7864], ["F", "4i", 0.142, 0, 0.2906]], "relaxed_in": "r²SCAN+rVV10", "starting_structure": "a calculated one from the Alexandria database"}, "ground_state": {"method": "r²SCAN+rVV10", "program": "dft", "energy_above_hull_meV_per_atom": 85, "magnetic_order": "none"}, "notes_on_the_results": {"notes": ["Without the coupling, neither edge is a threefold level that lies clear of the other bands, so no split-off energy is given."]}, "run_times": {"this_property": ["r²SCAN single point, 2 runs (9 atoms): 8 s (36 k-points) and 15 s (180 k-points) on 4 vCPUs (Intel Xeon).", "r²SCAN single point with band energies, 2 runs (9 atoms, 36 k-points): 10 s (bands at 34 k-points) and 14 s (bands at 84 k-points) on 4 vCPUs (Intel Xeon).", "r²SCAN+SOC single point with band energies (9 atoms, 36 k-points, with a search for the band edges over many further k-points): 17 s on 16 vCPUs (Intel Xeon).", "Together these used 7.7 vCPU-minutes."]}}